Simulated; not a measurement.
{"formula": "LaMg2Au4Al", "space_group": "R-3m", "property": "optical response and colour of a metal", "method": {"name": "r²SCAN", "program": "dft", "known_error": "In our tests on 21 metals, its reflectance near 633 nm missed the measured one by 4 percentage points in the median, but by 19 to 28 in copper, TiN and AuAl₂, and in an earlier test by 38 in VN."}, "notes": ["The spectrum is that of independent particles, without local fields or spin–orbit coupling. The free electrons' damping isn't calculated, but taken as 0.1 eV. The transitions between bands are smeared by 0.1 eV, and their lifetimes, which would smooth peaks and dips, are left out.", "A reflectance is a flat surface's at normal incidence, and the colour is that of its mirror reflection in daylight. They and ε are means over polarisations. The film is free-standing and has that mean ε, and the sunlight is AM1.5G. The sphere is far smaller than the wavelength, and a value for a range is a mean over photon energy. The dip is the lowest clear local minimum from 390 to 750 nm, and its place is only rough.", "r²SCAN puts the filled d bands of Au too high, so any transitions from them begin too low, in a true metal by some tenths of an eV. r²SCAN misplaces the f levels of La, so the transitions from or to them are unreliable.", "The lowest plasmon is taken as the first energy at which ε₁ rises through zero with an ε₂ under 2, or under 5 if that zero is sharp. The strongest peak of energy loss can lie far higher. Over 8 eV ε₁ often grazes zero, so the plasmon can be many eV wide, and another zero could have counted. Its energy hasn't been tested against measurement."], "values": {"unscreened_plasma_energy_of_free_electrons_eV": 5.05, "least_unscreened_plasma_energy_over_polarisations_eV": 4.13, "polarisation_of_plasmon_and_onset": "across c", "lowest_plasmon_eV": 11.61, "interband_onset_eV": null, "reflectance_percent": {"450 nm": 70, "550 nm": 62, "633 nm": 65, "650 nm": 65}, "permittivity_at_633_nm": {"ε1": -11, "ε2": 19}, "dip_in_reflectance": {"wavelength_nm": 540, "reflectance_percent": 62}, "interband_ε2": {"0.5 eV": 88, "0.75 eV": 57, "1 eV": 31, "1.25 eV": 28, "1.5 eV": 29, "2 eV": 18, "3 eV": 8.1, "5 eV": 5.0}, "plasmonic_quality_−ε1/ε2_at_633_nm": 0.56, "colour_CIELAB": {"L*": 84, "a*": 3, "b*": -5, "C*": 6}, "sunlight_absorbed_by_an_opaque_piece_percent": 31, "daylight_through_a_10_nm_film_percent": 23, "width_of_hyperbolic_range_eV": 0.0, "absorption_of_a_small_sphere_in_water_um2_per_um3": {"400 to 700 nm": 16, "700 to 1350 nm": 4.4}, "mean_interband_ε2_from_800_to_2500_nm": 43}, "structure": {"cell": {"a": 4.513, "c": 27.474}, "sites": [["La", "3a", 0, 0, 0], ["Mg", "6c", 0, 0, 0.2371], ["Au", "6c", 0, 0, 0.1344], ["Au", "6c", 0, 0, 0.4006], ["Al", "3b", 0, 0, 0.5]], "relaxed_in": "r²SCAN", "starting_structure": "a calculated one from the Alexandria database"}, "ground_state": {"method": "r²SCAN", "program": "dft", "energy_above_hull_meV_per_atom": 90, "magnetic_order": "none"}, "notes_on_the_results": {"notes": ["The free electrons' plasma energy is 5.05 eV (5.4 across c and 4.1 along c). The plasmon is given for light polarised across c, where the crystal conducts best. That polarisation's ε₁ first rises through zero at 8.32 eV, but with an ε₂ of 2.4 that is too damped to count as a plasmon. With such a loss a zero counts only if its width is under a fifth of its energy, and this one's width is 3.23 eV. The lowest zero that is sharp, or has little loss, is the plasmon at 11.61 eV.", "For light polarised across c, the ε₂ of the transitions between bands is already over 1 at 0.3 eV, the lowest energy that is looked at, so no onset is given. A clear window, in which it stays under 1 just above the plasmon, is looked for only where the plasmon lies under 5 eV.", "At 633 nm, by axis, ε is −6.7 + 17i across c and −19 + 23i along c. Depending on the polarisation, it reflects 60% across c and 74% along c, a contrast of 14 points.", "The absorption of a small sphere of it in water has no strong, clear peak between 0.5 and 5 eV, but rises to 82 μm² per μm³ by 5 eV. The sphere's plasmon needs ε₁ near −3.5 and a small ε₂."]}, "run_times": {"this_property": ["r²SCAN single point with independent-particle optics (8 atoms, 400 k-points, 116 bands, k·p interpolation between the k-points): 88 s on 4 vCPUs (Intel Xeon)."]}}